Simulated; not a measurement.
{"formula": "CuClF", "space_group": "Pmmn", "property": "Bader charges", "method": {"name": "r²SCAN+U+rVV10 (U = 3 eV on Cu), with Bader's analysis of the density", "program": "our DFT code", "known_error": "In our tests on over 100 crystals, our DFT code's and VASP's mean charges of an element differed by 0.01 e in the median, and by about 0.3 e at most, in perchlorates, where our DFT code's match a calculation with all the electrons."}, "notes": ["A Bader charge is not an oxidation state: in a salt it's usually smaller, and in an alloy it also counts how the atoms share the space.", "Our own script averages the atoms' charges, and gives any maximum of the density on a bond between two like atoms of a non-metal or metalloid to those atoms.", "The remaining notes are on the crystal's structure and ground state.", "In our tests on five chlorides and bromides, the gap in r²SCAN with a U was up to 1.5 eV too narrow. We have tested no fluoride, whose gap may be several eV too narrow.", "r²SCAN+U+rVV10 can choose the wrong magnetic order, or give one to a crystal that really has none."], "caution": "The crystal's structure or ground state is in some doubt; see the notes after the results.", "values": {"mean_charges_e": {"Cu": 1.21, "Cl": -0.46, "F": -0.75}, "mean_basin_volumes_Å3": {"Cu": 10.2, "Cl": 29.2, "F": 12.6}}, "structure": {"origin_choice": 2, "cell": {"a": 3.153, "b": 4.251, "c": 7.765}, "sites": [["Cu", "2a", 0.25, 0.25, 0.1363], ["Cl", "2b", 0.25, 0.75, 0.6624], ["F", "2b", 0.25, 0.75, 0.0301]], "relaxed_in": "r²SCAN+U+rVV10 (U = 3 eV on Cu)", "starting_structure": "a calculated one from the Alexandria database"}, "ground_state": {"method": "r²SCAN+U+rVV10", "program": "our DFT code", "energy_above_hull_meV_per_atom": 59, "magnetic_order": "antiferromagnetic"}, "notes_on_the_results": {"notes": ["The remaining notes are on the crystal's structure and ground state.", "In its magnetic order, a distortion shifts atoms by up to 0.01 Å, which is averaged out in the structure that is given."]}, "run_times": {"this_property": ["Our DFT code, r²SCAN+U+rVV10 single point with Bader charges (24 atoms, 128 k-points, spin-polarised): 2.6 min on 16 vCPUs (Intel Xeon)."]}}